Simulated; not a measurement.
{"title": "The resistivity that dilute S adds to Nb", "method": "Plane-wave PAW DFT in our DFT code, at 570 eV with a Fermi–Dirac smearing of 0.1 eV. In a small cell of 64 sites, r²SCAN relaxed each defect from one or more shaken starts with no symmetry, and the lowest end was searched for lower electronic and magnetic states in each functional but LAK, which is run without spin, and only where r²SCAN finds no moment. A moment that gains under 0.01 eV is dropped. That form, and up to two within 0.2 eV of it, were then relaxed with their symmetry held in a large cell of 216 sites at the crystal's own lattice, which chose between them. The resistivity is that of a lone defect in the infinite metal, to all orders in the large cell's self-consistent potential (on 3×3×3 k-points), and is averaged over its equivalent sites and orientations. One at.% is one defect for each 100 of the crystal's atoms. PBEsol, RPBE and LAK take the same structure, scaled to their own volume of the crystal. It's the cold, dilute limit, with no phonons, clusters or Kondo effect, and with no spin–orbit coupling unless that is named.", "our tests": "In our r²SCAN tests on about ten symmetric defects in six good metals, a denser mesh or a smearing of 0.04 eV changed the resistivity by at most 2%, and a cell of half the size by at most 4% (or 5% for one very weak scatterer). On 28 impurities' places, about twice as many fresh starts of the same kinds found nothing lower by more than about 0.01 eV, but other kinds of start often did. The functionals' spread is no bound on the error. Every guest between the sites also had a separate search, which began with it in a host atom's place. That found a lower form for about one in twelve, all in compounds, and their records give that form or tell of it. About half of all the guests between the sites also had a wider search in VASP, which led to a form lower than ours for about 4% of them, so some of the rest probably have one too. Where H, B, C, N, O, F, P, S, Cl or Ar stands for a host atom, it was also searched from farther off that site. That found a lower form or pair at about one site in five, as their records say. Other guests had that search only in a few roomy hosts. About 600 of the searched sites also had a wider search in VASP, which led to a still lower form or pair at about 4% of them, so some of the rest probably have one too.", "lab check": "This method passed its lab check on elemental metals. The main method differed from the measured residual resistivities of 67 solutes and vacancies, in 12 elemental metals, by 30% on average, where our limit for passing is 35%. The 6 vacancies were off by a factor of 1.6 on average (5 too high), and the 12 solutes in cobalt by a factor of 1.6 on average (11 too low). The worst was a magnetic solute, too low by a factor of 4.9 in r²SCAN, but within a quarter in three other functionals. The main method differed from 6 less certain values, among them Ru's only two, by a factor of 2.3 on average. We found no measurement for Rh, Ir or a compound.", "host": {"formula": "Nb", "structure": "bcc", "space group": "Im-3m (229)", "a, b and c in r²SCAN, Å": [3.304, 3.304, 3.304]}, "defects": [{"defect": "S between the sites", "the added resistivity in the dilute limit, in µΩ·cm per at.%, as a mean over directions": {"r²SCAN": 7.83, "PBEsol": 7.31, "RPBE": 7.67, "LAK": 8.7}, "the methods' range, as % of their mean": 18, "that resistivity from the small cell, in r²SCAN": {"relaxed": 7.65}, "the relaxed defect, in r²SCAN": {"nearest atoms' distances from it, Å (and those of their sites in the perfect crystal)": ["2 Nb at 2.27 (1.65)", "4 Nb at 2.40 (2.34)"], "largest move of a host atom, Å": 0.62, "swelling of the crystal at a fixed number of sites, Å³, from the stress": 19.7, "Bader charge, e": -1.6}, "search": {"starts": 4, "of which ended in this form": 4}}, {"defect": "S on the Nb site", "the added resistivity in the dilute limit, in µΩ·cm per at.%, as a mean over directions": {"r²SCAN": 6.91, "PBEsol": 6.6, "RPBE": 6.88, "LAK": 7.48}, "the methods' range, as % of their mean": 13, "that resistivity from the small cell, in r²SCAN": {"relaxed": 6.22, "with the host's atoms left on their sites": 5.34}, "the relaxed defect, in r²SCAN": {"nearest atoms' distances from it, Å (and those of their sites in the perfect crystal)": ["1 Nb at 2.50 (2.33)", "3 Nb at 2.69 (2.73)", "3 Nb at 2.94 (3.08)", "3 Nb at 2.99 (3.03)"], "largest move of a host atom, Å": 0.17, "distance from the site's middle, Å": 0.54, "swelling of the crystal at a fixed number of sites, Å³, from the stress": -4.9, "Bader charge, e": -1.31}, "search": {"starts": 2, "of which ended in this form": 2}}], "where it sits": {"about": "Each place's energy over the lowest one's, in eV, with any host atom that it replaces returned to the crystal. Vibrations are left out, and this doesn't say how much dissolves.", "between the sites": {"r²SCAN": 0.0, "PBEsol": 0.0, "RPBE": 0.0}, "on the Nb site": {"r²SCAN": 0.49, "PBEsol": 0.22, "RPBE": 0.42}}, "series": ["The resistivity of S between the sites in conductors for wiring", "The resistivity of foreign atoms between the sites of Nb", "The resistivity of S in place of an atom in conductors for wiring", "The resistivity of foreign atoms on the Nb site of Nb"], "structures, in r²SCAN": {"crystal": {"primitive vectors, Å": [[-1.6522, 1.6522, 1.6522], [1.6522, -1.6522, 1.6522], [1.6522, 1.6522, -1.6522]], "atoms, Å": ["Nb 0 0 0"], "supercell, in primitive vectors": [[6, 0, 0], [0, 6, 0], [0, 0, 6]]}, "S between the sites": {"place in the crystal, Å": [1.652, 0.0, 0.0], "nearest atoms, from there": ["S 0 0 0", "Nb -2.268 0 0", "Nb 2.268 0 0", "Nb 0 1.697 -1.697", "Nb 0 -1.697 1.697", "Nb 0 1.697 1.697", "Nb 0 -1.697 -1.697", "Nb -1.68 3.319 0", "Nb -1.68 0 3.319", "Nb 1.68 3.319 0", "Nb 1.68 0 3.319", "Nb 1.68 0 -3.319", "Nb -1.68 -3.319 0", "Nb 1.68 -3.319 0", "Nb -1.68 0 -3.319", "Nb -3.43 -1.721 1.721", "Nb 3.43 1.721 -1.721", "Nb 3.43 -1.721 1.721", "Nb -3.43 1.721 -1.721", "Nb -3.43 1.721 1.721", "Nb 3.43 1.721 1.721", "Nb 3.43 -1.721 -1.721", "Nb -3.43 -1.721 -1.721"]}, "S on the Nb site": {"place in the crystal, Å": [0.0, 0.0, 0.0], "nearest atoms, from there": ["S 0.309 0.309 0.309", "Nb -1.591 -1.591 1.509", "Nb -1.591 1.509 -1.591", "Nb 1.509 -1.591 -1.591", "Nb 1.633 1.633 -1.623", "Nb 1.633 -1.623 1.633", "Nb -1.623 1.633 1.633", "Nb -1.691 -1.691 -1.691", "Nb 1.752 1.752 1.752", "Nb 3.279 0.037 0.037", "Nb 0.037 3.279 0.037", "Nb 0.037 0.037 3.279", "Nb -3.391 -0.031 -0.031", "Nb -0.031 -3.391 -0.031", "Nb -0.031 -0.031 -3.391", "Nb 0.009 -3.267 3.248", "Nb 0.009 3.248 -3.267", "Nb -3.267 0.009 3.248", "Nb -3.267 3.248 0.009", "Nb 3.248 0.009 -3.267", "Nb 3.248 -3.267 0.009", "Nb -0.021 -3.311 -3.311", "Nb -3.311 -0.021 -3.311", "Nb -3.311 -3.311 -0.021", "Nb 3.339 3.339 0.028", "Nb 3.339 0.028 3.339", "Nb 0.028 3.339 3.339"]}}, "run_times": ["r²SCAN relaxation of the perfect crystal in our DFT code (1 atoms): 4 s on 8 vCPUs (AMD EPYC).", "r²SCAN relaxations from several starts, without symmetry, in our DFT code, 2 runs (64 to 65 atoms): 668 to 1,057 s each on 16 vCPUs (AMD EPYC).", "r²SCAN search for lower electronic states in our DFT code, 2 runs (64 to 65 atoms): 1,676 to 2,880 s each on 16 vCPUs (AMD EPYC 9755, Intel Xeon).", "PBEsol stresses of the perfect crystal, for its volume, in our DFT code (1 atoms): 7 s on 8 vCPUs (AMD EPYC).", "PBEsol search for lower electronic states in our DFT code, 2 runs (64 to 65 atoms): 701 to 1,439 s each on 16 vCPUs (Intel Xeon, Intel Xeon 6975P-C).", "RPBE stresses of the perfect crystal, for its volume, in our DFT code (1 atoms): 7 s on 8 vCPUs (AMD EPYC).", "RPBE search for lower electronic states in our DFT code, 2 runs (64 to 65 atoms): 562 to 779 s each on 16 vCPUs (AMD EPYC, Intel Xeon 6975P-C).", "r²SCAN relaxation in our DFT code, 2 runs (216 to 217 atoms): 493 to 1,782 s each on 16 vCPUs (AMD EPYC 9755, Intel Xeon 6975P-C).", "r²SCAN residual resistivity in our DFT code, 5 runs (64 to 217 atoms): 118 to 1,662 s each on 16 vCPUs (AMD EPYC, Intel Xeon, Intel Xeon 6975P-C).", "PBEsol residual resistivity in our DFT code, 2 runs (216 to 217 atoms): 914 to 1,494 s each on 16 vCPUs (Intel Xeon 6975P-C, Intel Xeon Platinum 8488C).", "RPBE residual resistivity in our DFT code, 2 runs (216 to 217 atoms): 465 to 499 s each on 16 vCPUs (AMD EPYC).", "LAK stresses of the perfect crystal, for its volume, in our DFT code (1 atoms): 10 s on 8 vCPUs (AMD EPYC).", "LAK residual resistivity in our DFT code (217 atoms): 974 s on 16 vCPUs (Intel Xeon).", "r²SCAN single point on the perfect supercell in our DFT code, 2 runs (64 to 216 atoms): 40 to 46 s each on 16 vCPUs (AMD EPYC, Intel Xeon).", "PBEsol single point on the perfect supercell in our DFT code (216 atoms): 44 s on 16 vCPUs (AMD EPYC).", "RPBE single point on the perfect supercell in our DFT code (216 atoms): 43 s on 16 vCPUs (AMD EPYC).", "r²SCAN stresses of the perfect crystal, for its volume, in our DFT code (1 atoms): 8 s on 8 vCPUs (AMD EPYC).", "LAK residual resistivity in our DFT code, in which at least one calculation stopped for want of memory: 394 s on 16 vCPUs (Intel Xeon).", "LAK residual resistivity in our DFT code (216 atoms): 37 s on one H100."]}